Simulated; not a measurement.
{"formula": "CsNiFe2Cl8", "space_group": "C2/m", "property": "band gap", "method": {"name": "HSE06, without phonons or spin–orbit coupling", "program": "The DFT code, with its own PAW data", "known_error": "In our tests on 44 magnetic insulators of 3d metals, HSE06 missed the measured gap, mostly an edge of absorption, by 0.7 eV on average, and was usually too wide."}, "notes": ["HSE06 can hold up moments and open a false gap in a compound that is really a metal, as many with one d electron or a mixed valence are.", "The remaining notes are on the crystal's structure and ground state.", "r²SCAN+U+rVV10 can choose the wrong magnetic order, or give one to a crystal that really has none."], "caution": "The crystal's structure or ground state is in some doubt; see the notes after the results.", "values": {"band_gap_eV": 0.52, "gap_type": null, "least_direct_gap_eV": null, "sizes_of_the_largest_moments_within_atomic_spheres_μB": {"Fe": 4.05, "Ni": 1.66, "Cl": 0.18}}, "structure": {"cell": {"a": 10.187, "b": 6.896, "c": 9.365, "beta": 101.57}, "sites": [["Cs", "2a", 0, 0, 0], ["Ni", "2c", 0, 0, 0.5], ["Fe", "4i", 0.3949, 0, 0.6955], ["Cl", "4i", 0.2322, 0, 0.4916], ["Cl", "4i", 0.327, 0, 0.9067], ["Cl", "8j", 0.0374, 0.2454, 0.6882]], "relaxed_in": "r²SCAN+U+rVV10 (U = 2.4 eV on Ni and 2.5 eV on Fe)", "starting_structure": "a calculated one from the Alexandria database"}, "ground_state": {"method": "r²SCAN+U+rVV10", "program": "dft", "energy_above_hull_meV_per_atom": 99, "band_gap_eV": 0.0, "magnetic_order": "ferrimagnetic", "kind_of_order_is_decided_in_this_method": false}, "notes_on_the_results": {"notes": ["By itself the majority spin has a gap of 3.55 eV, and the minority spin one of 0.52.", "The band edges were sought over the whole zone, but the least direct gap wasn't.", "HSE06's state is the lowest that the DFT code found in a search among other orbitals, spin states and valences, in the ground state's cell and magnetic order.", "It lies 6.7 meV per atom below the state that HSE06 reaches without a search, which has no gap.", "Atoms of Fe whose moments are alike in size in r²SCAN+U+rVV10, at about 3.70 μB, have from 3.53 to 4.05 μB in it.", "Its electrons have less symmetry than the structure, which wasn't relaxed in that state.", "A distortion would probably widen the gap.", "The search can miss a lower state, and doesn't try orders of the charges or orbitals that need a larger cell.", "The gap is from a k-mesh of 48 points, and changes by under 1% on one of 144.", "The structure was relaxed as a metal's, since r²SCAN+U+rVV10 leaves it no gap.", "The remaining notes are on the crystal's structure and ground state.", "The magnetic order is undecided, since the lowest states are too close to rank with confidence.", "The ground state's Fermi level lies about 0.1 eV above a gap of about 1.2 eV, with 1 electron between them for every 12 atoms, and about 0.1 eV below a gap of about 1.5 eV, with 1 hole between them for every 12 atoms.", "The crystal comes out as a metal with its U, which suits insulators: a U favours moments, and an order of charges or orbitals that would open a gap can be missed."]}, "run_times": {"this_property": ["HSE06 single point (12 atoms, 48 k-points, spin-polarised): 2.1 min on 16 vCPUs (Intel Xeon).", "HSE06 search for a lower state of the electrons (12 atoms, 48 k-points, spin-polarised): 19 min on 16 vCPUs (Intel Xeon).", "HSE06 single point with a search for the band edges (12 atoms, 48 k-points, spin-polarised): 1.7 min on 16 vCPUs (Intel Xeon).", "HSE06 single point with a search for the band edges, on a denser k-mesh (12 atoms, 144 k-points, spin-polarised): 3.9 min on 16 vCPUs (Intel Xeon).", "Together these used 7.1 vCPU-hours."]}}